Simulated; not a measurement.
{"formula": "MnVTe4", "space_group": "P2/m", "property": "Bader charges", "method": {"name": "r²SCAN+rVV10, with Bader's analysis of the density", "program": "our DFT code", "known_error": "In our tests on over 100 crystals, our DFT code's and VASP's mean charges of an element differed by 0.01 e in the median, and by about 0.3 e at most, in perchlorates, where our DFT code's match a calculation with all the electrons."}, "notes": ["Sites are numbered by element in the order of the structure's list, and are given only where an element's atoms differ by 0.05 e or more.", "A Bader charge is not an oxidation state: in a salt it's usually smaller, and in an alloy it also counts how the atoms share the space.", "Our own script averages the atoms' charges, and gives any maximum of the density on a bond between two like atoms of a non-metal or metalloid to those atoms.", "Electrons between the atoms, as in an electride, count as an atom's unless the density has a maximum there.", "The values leave out spin–orbit coupling.", "The remaining notes are on the crystal's structure and ground state.", "r²SCAN+rVV10 can give a metal moments that are too large, or that the real one lacks, and can choose the wrong order."], "structure": {"cell": {"a": 6.236, "b": 3.75, "c": 6.739, "beta": 91.16}, "sites": [["Mn", "1a", 0, 0, 0], ["V", "1f", 0, 0.5, 0.5], ["Te", "2m", 0.2564, 0, 0.3348], ["Te", "2n", 0.2478, 0.5, 0.8369]], "relaxed_in": "r²SCAN+rVV10", "starting_structure": "a calculated one from the Alexandria database"}, "values": {"mean_charges_e": {"Mn": 0.83, "V": 1.14, "Te": -0.49}, "charges_of_unlike_sites_e": {"Te1": -0.52, "Te2": -0.46}, "mean_basin_volumes_Å3": {"Mn": 12.2, "V": 11.6, "Te": 33.4}}, "ground_state": {"method": "r²SCAN+rVV10", "program": "our DFT code", "energy_above_hull_meV_per_atom": 40, "magnetic_order": "ferromagnetic"}, "run_times": {"this_property": ["Our DFT code, r²SCAN+rVV10 single point with Bader charges (6 atoms, 560 k-points, spin-polarised): 47 s on 16 vCPUs (AMD EPYC)."]}}